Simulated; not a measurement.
{"formula": "C7H7MgNO6", "space_group": "C2/c", "property": "Seebeck coefficient against doping and temperature", "of": {"carriers": "electrons"}, "method": {"name": "Boltzmann equation at a constant relaxation time, on r²SCAN's bands with spin–orbit coupling and without rVV10", "program": "The DFT code and BoltzTraP2 26.3.1", "known_error": "In our only tests with gaps over 1 eV in r²SCAN, on three oxides and TiCoSb, whose gaps reach 2.2 eV, it fell short of all 14 measured coefficients, typically by a third."}, "notes": ["BoltzTraP2 interpolated the bands from 72 k-points that symmetry leaves distinct, and misses further points near the edges by about 2 meV.", "Each mass is that of one parabolic band with as many electrons and the same conductivity or Seebeck coefficient.", "The values without an axis are for grains of all orientations side by side. In so low a symmetry the axes are the conductivity's principal ones, which are found anew at each doping and temperature.", "While one sign of carrier conducts, the coefficient depends on how the relaxation time changes with energy, and not on its length. The second set of values has scattering in proportion to the density of states, which in doped crystals missed measurements by more, nearly always falling short, and sometimes had the wrong sign.", "Doping only moves the Fermi level in the static crystal's bands, which is crude at 10²¹ per cm³. Phonon drag and polarons are left out, and whether the crystal can be so doped or so heated isn't calculated.", "The remaining notes are on the crystal's structure and ground state.", "The gap in r²SCAN+rVV10 is typically 20 to 30% too narrow, by our tests."], "caution": "Some of these results are doubtful; see the notes after them.", "structure": {"cell": {"a": 9.878, "b": 12.023, "c": 7.066, "beta": 107.09}, "sites": [["N", "4e", 0, 0.1515, 0.25], ["H", "4e", 0, 0.8289, 0.25], ["H", "8f", 0.0757, 0.3992, 0.6255], ["H", "8f", 0.1184, 0.2743, 0.61], ["H", "8f", 0.1974, 0.1419, 0.2089], ["Mg", "4e", 0, 0.3415, 0.25], ["C", "4e", 0, 0.9191, 0.25], ["C", "8f", 0.1111, 0.0937, 0.2314], ["C", "8f", 0.1183, 0.0219, 0.7381], ["C", "8f", 0.2487, 0.4211, 0.2673], ["O", "8f", 0.047, 0.3308, 0.5479], ["O", "8f", 0.139, 0.4788, 0.2522], ["O", "8f", 0.2459, 0.317, 0.2851]], "relaxed_in": "r²SCAN+rVV10", "starting_structure": "a measured one from the Crystallography Open Database"}, "values": {"net_doping_per_cm3": [1e+18, 1e+19, 1e+20, 1e+21], "seebeck_coefficient_microvolt_per_K": {"300 K": [-681, -483, -288, -121], "600 K": [-761, -562, -365, -171], "900 K": [-791, -592, -394, -195]}, "seebeck_coefficient_with_scattering_by_density_of_states_microvolt_per_K": {"300 K": [-613, -415, -221, -64], "600 K": [-713, -514, -318, -135], "900 K": [-766, -568, -370, -180]}, "seebeck_coefficient_by_axis_microvolt_per_K": {"best conducting": {"300 K": [-707, -509, -315, -146], "600 K": [-783, -585, -387, -190], "900 K": [-807, -609, -410, -210]}, "second": {"300 K": [-669, -471, -275, -92], "600 K": [-732, -534, -336, -138], "900 K": [-761, -563, -364, -163]}, "third": {"300 K": [-644, -446, -250, -82], "600 K": [-729, -530, -333, -144], "900 K": [-766, -568, -369, -172]}}, "conductivity_over_relaxation_time_1e18_per_ohm_m_s": {"300 K": [0.0074, 0.074, 0.72, 5.7], "600 K": [0.005, 0.049, 0.49, 4.3], "900 K": [0.0037, 0.037, 0.37, 3.3]}, "conductivity_over_relaxation_time_by_axis_1e18_per_ohm_m_s": {"best conducting": {"300 K": [0.01, 0.1, 1.0, 9.5], "600 K": [0.0085, 0.085, 0.85, 8.0], "900 K": [0.007, 0.07, 0.7, 6.6]}, "second": {"300 K": [0.0062, 0.062, 0.6, 4.4], "600 K": [0.0035, 0.035, 0.34, 2.7], "900 K": [0.0023, 0.023, 0.22, 1.9]}, "third": {"300 K": [0.0057, 0.056, 0.53, 3.1], "600 K": [0.0028, 0.028, 0.27, 2.1], "900 K": [0.0019, 0.019, 0.18, 1.5]}}, "fermi_level_above_the_conduction_band_bottom_eV": {"300 K": [-0.15, -0.08, -0.02, 0.06], "600 K": [-0.35, -0.23, -0.11, 0.02], "900 K": [-0.58, -0.4, -0.22, -0.03]}, "conductivity_mass_in_electron_masses": {"300 K": [3.8, 3.8, 3.9, 5.0], "600 K": [5.7, 5.7, 5.8, 6.6], "900 K": [7.6, 7.6, 7.7, 8.4]}, "seebeck_mass_in_electron_masses": {"300 K": [4.3, 4.3, 4.3, 4.5], "600 K": [4.0, 4.0, 3.9, 3.7], "900 K": [3.3, 3.3, 3.3, 3.1]}, "highest_power_factor_over_relaxation_time_1e10_W_per_m_K2_s": {"300 K": 8.6, "600 K": 13, "900 K": 13}, "doping_at_that_power_factor_per_cm3": {"300 K": 6e+20, "600 K": 8e+20, "900 K": 1e+21}, "seebeck_coefficient_at_that_power_factor_microvolt_per_K": {"300 K": -157, "600 K": -187, "900 K": -195}, "gap_of_these_bands_eV": 3.8}, "ground_state": {"method": "r²SCAN+rVV10", "program": "dft", "energy_above_hull_meV_per_atom": 145, "magnetic_order": "none"}, "notes_on_the_results": {"notes": ["The bands have a gap of 3.80 eV, against a gap of 3.80 eV without spin–orbit coupling.", "Within 0.3 eV of their bottom, the conduction bands have minima at a point near k = (0.58, 0, −0.48) (2 valleys) and at a point near k = (0.54, 0, 0) (one valley, 0.29 eV higher). Here k is in the reciprocal axes of the conventional cell. Valleys with a barrier of under 15 meV between them count as one.", "The highest power factor is sought among the dopings of 10¹⁷ to 10²¹ per cm³ that give the coefficient the carriers' own sign, and leave the Fermi level within 0.5 eV of the gap. At 900 K it is still rising at one of those limits."]}, "run_times": {"this_property": ["r²SCAN single point (44 atoms, 24 k-points): 16 s on 4 vCPUs (AMD EPYC).", "r²SCAN single point (44 atoms, 96 k-points): 13 s on 16 vCPUs (AMD EPYC).", "r²SCAN single point with band energies, 3 runs (44 atoms, 24 k-points): from 12 s (bands at 27 k-points) to 15 s (bands at 68 k-points) on 16 vCPUs (AMD EPYC), summing to 41 s.", "r²SCAN+SOC single point with band energies, 2 runs (44 atoms, 24 k-points): 24 s (bands at 34 k-points) and 1.9 min (bands at 78 k-points) on 16 vCPUs.", "BoltzTraP2, band interpolation and Boltzmann transport (44 atoms, 21 bands, 72 irreducible k-points): 6 s on 4 vCPUs (AMD EPYC).", "BoltzTraP2, band interpolation and search for valleys (44 atoms, 21 bands, 72 irreducible k-points): 3 s on 4 vCPUs (AMD EPYC).", "Together these used 53 vCPU-minutes."]}}